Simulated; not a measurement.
{"formula": "MoSi2", "space_group": "I4/mmm", "property": "the elastic constants, and the bulk, shear and Young's moduli", "method": {"name": "small strains, starting from the crystal as relaxed in MS2", "program": "VASP 6.6.1", "run_in": "MS2", "as_run": ["VASP strained the relaxed crystal, in MS2."], "in_general": "The cell is strained slightly along each independent direction, its atoms are relaxed, and the elastic constants are read from the stresses, in the ground state's own method and magnetic order. The moduli are Hill's means for a dense polycrystal at 0 K. They say how a perfect crystal gives at first, and nothing of when it yields or breaks. Our DFT code, VASP or ABINIT gives the forces and stresses, and our own scripts fit the constants to them. Outside our DFT code they also relax the atoms, and they correct VASP's stress for its cutoff."}, "notes": ["VASP strained the relaxed crystal, in MS2."], "structure": {"cell": {"a": 3.194, "c": 7.84}, "sites": [["Mo", "2a", 0, 0, 0], ["Si", "4e", 0, 0, 0.3353]], "relaxed_in": "MS2", "starting_structure": "a measured one from the Crystallography Open Database"}, "values": {"bulk_modulus_in_GPa": 218, "shear_modulus_in_GPa": 192, "Young's_modulus_in_GPa": 445}, "notes_on_the_results": {"notes": ["Elastic constants in GPa (atoms relaxed under strains of about 2%, x along a and y in the plane of a and b): C₁₁ = 417, C₁₂ = 120, C₁₃ = 91.5, C₃₃ = 530, C₄₄ = 205, C₆₆ = 202.", "A polycrystal, by Hill's mean: bulk modulus 218 GPa, shear modulus 192 GPa, Young's modulus 445 GPa, Poisson's ratio 0.16."]}, "run_times": {"this_calculation": ["The learned potential PET-OMat, finite-difference Hessian to precondition DFT's relaxation, 4 runs (3 atoms): 9 to 11 s each on 4 vCPUs (AMD EPYC), summing to 39 s.", "VASP, MS2 relaxation in a fixed cell for the elastic constants, 2 runs (3 atoms, 23×23×23 k-mesh, 3 steps): 9.1 to 9.2 min each on 32 vCPUs.", "VASP, MS2 relaxation in a fixed cell for the elastic constants, 2 runs (3 atoms, 23×23×23 k-mesh, 2 steps): 7.4 to 8.9 min each on 16 vCPUs (AMD EPYC).", "Together these used 14 vCPU-hours."]}}